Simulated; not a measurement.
{"formula": "CaBi2O4", "space_group": "C2/m", "property": "surface energy and band edges", "of": {"face": "(2 0 -1)", "termination": "BiO, with O at 1.32 Å beneath it as cut"}, "method": {"name": "r²SCAN on a slab, with HSE06 for the band edges that are marked so", "program": "dft", "known_error": "In our tests on ten faces, ionisation energies were on average 0.4 eV off in HSE06 and 0.8 in r²SCAN, and up to 1.1 and 1.7 too low (MgO), and seven faces' affinities 0.3 and 0.4 eV off on average, and up to 0.9 and 1.2; the surface energy is untested."}, "notes": ["The cut breaks only long contacts, 16.6 Bi–O (2.70 Å) per nm², for the two new faces together.", "The slab is bare and stoichiometric. A learned potential (PET-OMat) chose its cut and starting positions, from which r²SCAN relaxed it, with its middle held. A reconstruction may have been missed."], "values": {"surface_energy_J_per_m2": 0.41, "ionisation_energy_eV": 5.4, "electron_affinity_eV": 3.16, "ionisation_energy_hse06_eV": 5.83, "electron_affinity_hse06_eV": 2.91, "gap_at_face_eV": 2.24, "tensile_surface_stress_averaged_over_directions_N_per_m": -0.8, "outer_atoms_move_out_from_slab_middle_A": {"Bi": -0.16, "O": -0.16}}, "structure": {"cell": {"a": 11.241, "b": 3.519, "c": 6.653, "beta": 112.82}, "sites": [["Ca", "2a", 0, 0, 0], ["Bi", "4i", 0.2131, 0, 0.7294], ["O", "4i", 0.1831, 0, 0.3236], ["O", "4i", 0.368, 0, 0.0434]], "relaxed_in": "r²SCAN", "starting_structure": "a calculated one from the Alexandria database", "slab": {"atoms": 28, "thickness_A": 20.1, "surface_cell": {"a": 3.52, "b": 7.07, "gamma": 75.6}}}, "ground_state": {"method": "r²SCAN", "program": "dft", "energy_above_hull_meV_per_atom": 27, "magnetic_order": "none"}, "notes_on_the_results": {"notes": ["The values leave out spin–orbit coupling, which takes the crystal's gap from 2.24 to 2.17 eV, and can move both band edges.", "The remaining notes are on the crystal's structure and ground state.", "The crystal lies 27 meV per atom above another structure of this formula, one from the Materials Project in space group C2/c.", "Without spin–orbit coupling, a wide gap in r²SCAN of an oxide of Bi is typically within about 10% of the measured edge of absorption."]}, "run_times": {"this_property": ["The learned potential PET-OMat, first guess at the structure, which DFT may not use (7 atoms): 10 s on 4 vCPUs (AMD EPYC).", "The learned potential PET-OMat, screening and relaxations of candidate slabs, 3 runs (at most 128 atoms): from 29 s (1 face) to 2.8 min (15 faces) on 16 vCPUs (AMD EPYC), summing to 3.9 min.", "r²SCAN relaxation in a fixed cell, 6 runs (cell with vacuum): from 10 s (21 atoms, 15 k-points, 7 steps) to 29 s (42 atoms, 10 k-points, 6 steps) on 16 vCPUs (AMD EPYC), summing to 1.7 min.", "r²SCAN single point, 10 runs: from 8 s (7 atoms, 90 k-points) to 43 s (28 atoms, 12 k-points, cell with vacuum) on 4 vCPUs (AMD EPYC), summing to 3.9 min.", "r²SCAN single point, 2 runs (cell with vacuum): 14 s (28 atoms, 36 k-points) and 17 s (42 atoms, 12 k-points) on 16 vCPUs (AMD EPYC).", "r²SCAN single point with band energies, 3 runs (cell with vacuum): from 22 s (28 atoms, 18 k-points, bands at 31 k-points) to 34 s (42 atoms, 12 k-points, bands at 23 k-points) on 16 vCPUs (AMD EPYC), summing to 83 s.", "r²SCAN single point with band energies, 2 runs (7 atoms, bands at 1 k-point): 7 s (72 k-points) and 8 s (80 k-points) on 4 vCPUs (AMD EPYC).", "HSE06 single point with band energies (7 atoms, 80 k-points, bands at 2 k-points): 10 s on 16 vCPUs (AMD EPYC).", "HSE06 single point, 3 runs (cell with vacuum): from 29 s (21 atoms, 8 k-points) to 36 s (28 atoms, 8 k-points) on 16 vCPUs (AMD EPYC), summing to 96 s.", "Together these used 2.7 vCPU-hours.", "These runs were for 3 cuts of its faces together."]}}